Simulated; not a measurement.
{"formula": "Sr2HfZrO6", "space_group": "Fm-3m", "property": "Bader charges", "method": {"name": "r²SCAN, with Bader's analysis of the density", "program": "our DFT code", "known_error": "In our tests on over 100 crystals, our DFT code's and VASP's mean charges of an element differed by 0.01 e in the median, and by about 0.3 e at most, in perchlorates, where our DFT code's match a calculation with all the electrons."}, "notes": ["A Bader charge is not an oxidation state: in a salt it's usually smaller, and in an alloy it also counts how the atoms share the space.", "Our own script averages the atoms' charges, and gives any maximum of the density on a bond between two like atoms of a non-metal or metalloid to those atoms.", "The values leave out spin–orbit coupling.", "The remaining notes are on the crystal's structure and ground state.", "The gap in r²SCAN is typically 20 to 30% too narrow, by our tests."], "structure": {"cell": {"a": 8.265}, "sites": [["Sr", "8c", 0.25, 0.25, 0.25], ["Hf", "4a", 0, 0, 0], ["Zr", "4b", 0.5, 0.5, 0.5], ["O", "24e", 0.2491, 0, 0]], "relaxed_in": "r²SCAN", "starting_structure": "a calculated one from the Materials Project"}, "values": {"mean_charges_e": {"Sr": 1.65, "Hf": 2.68, "Zr": 2.66, "O": -1.44}, "mean_basin_volumes_Å3": {"Sr": 17.4, "Hf": 9.5, "Zr": 9.6, "O": 14.5}}, "ground_state": {"method": "r²SCAN", "program": "our DFT code", "energy_above_hull_meV_per_atom": 45, "magnetic_order": "none"}, "notes_on_the_results": {"notes": ["The remaining notes are on the crystal's structure and ground state.", "Another structure of this formula, one from our own calculations in space group P2_1/c, lies 45 meV per atom below the crystal."]}, "run_times": {"this_property": ["Our DFT code, r²SCAN single point with Bader charges (10 atoms, 7×7×7 k-mesh): 7 s on 4 vCPUs (AMD EPYC)."]}}